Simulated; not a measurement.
{"molecule": "P(CF3)2", "what": "The cross section and rate for the ionisation of bis(trifluoromethyl)phosphorus by electrons, with its polarisability, in the gas", "formula": "C2F6P", "ligands": {"CF3": "trifluoromethyl"}, "about": "Each species is calculated as one molecule in vacuum, in its lowest form found. Molecules are chosen to fill series, and some have never been made.", "series": ["The ions of M(CF3)2, in the gas", "The ions of PX2, in the gas", "The ions of PH₂₋ₙ(CF3)ₙ, in the gas", "The ions of P(CF3)ₙ, in the gas"], "method": {"structure": "The lowest form found of the neutral, a doublet, from starts that the learned potential OrbMol-v2 proposed. It was relaxed in ωB97X-D3(BJ), in PySCF.", "cross_section": "The binary-encounter-Bethe (BEB) model of Kim and Rudd (Phys. Rev. A 50, 3954), a formula with no fitted constant, on the binding and kinetic energies of Hartree–Fock orbitals from PySCF 2.15.1. Those are in def2-TZVP. The level with the largest share (95%) of the orbital that ωB97X-D3(BJ)'s ion lacks is moved to ωB97M-V's vertical ionisation energy, as is any that lies above that, and the others keep Hartree–Fock's energies, which are often too deep. The rates depend strongly on those levels, so they're rougher than the peak. It's the total over all the ions that a collision gives, but leaves out excitation followed by autoionisation. Orbitals of like energies are listed together. Atoms beyond Ne have that basis uncontracted, and SBKJC core potentials, after Huo and Kim (Chem. Phys. Lett. 319, 576). Ionisation from those cores is left out.", "on_G₀W₀'s_levels": "The same sum, on ωB97X-D3(BJ)'s orbitals in that basis, with their binding energies from PySCF's G₀W₀ (density-fitted, by analytic continuation), and with no level moved. Each estimates a band of the photoelectron spectrum, without spin–orbit coupling, though beyond about 20 eV a real band often breaks up into satellites. Levels that DFT puts deeper than 40 eV only keep DFT's energies, and are marked so. A level's make-up is Löwdin's, in the free atoms' orbitals. Each spin has levels of its own, which only roughly stand for the ion's multiplets.", "dipole_and_polarisability": "ωB97M-V without its VV10 term, in PySCF, with all electrons in x2c-TZVPPall and diffuse functions. The polarisability is the electronic part alone, from the dipole in small static fields."}, "checks_against_measurements": ["On 13 measured peak cross sections of main-group molecules (etchants, CO2 and halides of Si, Ga, Ge and Sn), BEB on Hartree–Fock's levels is off by a mean of 1.54 Å² (20.6%), and it misses the limits that were set beforehand (20% in values, 50% in their differences, and 85% of those with the right sign). Its mean signed error is -9.8%, and its largest is 3.71 Å². Its differences between related molecules are 38% off, and 10 of the 11 that are clearly not zero have the right sign. On those 13, BEB on G₀W₀'s levels is off by 22.7%, and misses the limits too. On 7 more (alcohols, oxides of nitrogen and C2H2), which are too few to judge, the two are off by 12.5% and 20.6%, or 16.1% and 19.5% with a rough value for SiMe4.", "The rates, and the cross sections away from the peak, aren't checked.", "On 240 measured photoelectron bands up to 20 eV, of 50 small closed-shell molecules with no metal (matched in order), G₀W₀ is off by a mean of 0.24 eV (1.6%) and at most 1.0 eV, which passes the limit of 3% that was set beforehand. On 58 measured first bands of closed shells, many with heavy atoms, G₀W₀ is off by a mean of 0.15 eV (1.3%) and at most 0.5 eV, which passes the limit of 3% that was set beforehand. Radicals' aren't checked.", "On 16 measured polarisabilities (of hydrides, halides, three metallocenes and OsO4), ωB97M-V is off by a mean of 0.31 Å³ (3.6%), which passes the limit of 6% that was set beforehand, as do its trends. It had no case like this one, so this counts as unchecked."], "vertical_ionisation_energy_eV": {"ωB97M-V": 10.57, "PBE0-D3(BJ)": 10.77, "r²SCAN-D4": 10.74, "B2GP-PLYP-D3(BJ)": 10.76, "CCSD(T)": 10.74}, "Hartree–Fock_orbitals_[binding_eV,kinetic_eV,electrons]": [[11.9, 21.5, 1, "moved to the ionisation energy"], [12.6, 30.7, 1], [13.1, 35.8, 1], [14.7, 62.4, 2], [18.3, 93.9, 7], [18.7, 89.2, 5], [19.0, 68.2, 1], [19.8, 84.2, 7], [20.0, 70.3, 1], [20.1, 82.8, 1], [22.7, 73.5, 5], [23.0, 72.8, 5], [24.5, 56.0, 1], [25.0, 59.7, 1], [26.9, 79.1, 2], [28.0, 60.2, 1], [28.6, 48.6, 1], [45.0, 105.2, 8], [47.6, 91.4, 4], [313.8, 436.5, 4], [717.2, 1013.4, 12]], "BEB_cross_section_Å²": {"12 eV": 0.103, "15 eV": 0.48, "20 eV": 1.41, "30 eV": 4.46, "50 eV": 8.23, "70 eV": 9.88, "100 eV": 10.7, "200 eV": 9.81, "500 eV": 6.5, "1000 eV": 4.15}, "its_peak": {"eV": 113, "Å²": 10.7}, "BEB_rate_coefficient_for_Maxwellian_electrons_m³_per_s": {"kT = 2 eV": {"value": 7.4e-17, "with_the_methods'_highest_and_lowest_ionisation_energies": [6.7e-17, 7.4e-17]}, "kT = 3 eV": {"value": 7.3e-16, "with_the_methods'_highest_and_lowest_ionisation_energies": [6.9e-16, 7.3e-16]}, "kT = 5 eV": {"value": 6.2e-15, "with_the_methods'_highest_and_lowest_ionisation_energies": [6e-15, 6.2e-15]}, "kT = 10 eV": {"value": 4.4e-14, "with_the_methods'_highest_and_lowest_ionisation_energies": [4.4e-14, 4.4e-14]}}, "on_G₀W₀'s_levels": {"G₀W₀_levels_[binding_eV,kinetic_eV,electrons,make-up]": [[10.9, 24.7, 1, "88% P 3p"], [12.0, 38.6, 1, "52% P 3p, 21% F 2p"], [12.4, 41.7, 1, "49% P 3p, 24% F 2p"], [13.4, 68.9, 2, "54% F 2p, 22% P 3p"], [15.7, 96.7, 4, "100% F 2p"], [16.1, 94.1, 4, "99% F 2p"], [16.5, 89.6, 4, "97% F 2p"], [17.1, 65.1, 1, "71% F 2p, 25% P 3s"], [17.3, 84.7, 8, "98% F 2p"], [17.6, 62.1, 1, "66% F 2p, 29% P 3s"], [20.0, 65.4, 2, "63% F 2p, 24% C 2p"], [20.7, 75.6, 8, "72% F 2p"], [22.2, 62.0, 2, "52% F 2p, 21% C 2p"], [24.0, 82.6, 2, "53% F 2p, 21% F 2s"], [24.7, 53.4, 1, "25% F 2p, 20% C 2s"], [24.8, 45.5, 1, "26% P 3s, 20% C 2p"], [38.6, 105.6, 8, "82% F 2s"], [40.1, 89.1, 2, "68% F 2s, 21% C 2s", "DFT's"], [41.2, 90.3, 2, "68% F 2s"], [287.1, 436.0, 4, "100% C 1s", "DFT's"], [675.3, 1012.8, 12, "100% F 1s", "DFT's"]], "BEB_cross_section_Å²": {"12 eV": 0.0685, "15 eV": 0.524, "20 eV": 2.08, "30 eV": 5.92, "50 eV": 10.2, "70 eV": 12.0, "100 eV": 12.7, "200 eV": 11.5, "500 eV": 7.52, "1000 eV": 4.78}, "its_peak": {"eV": 108, "Å²": 12.7}, "BEB_rate_coefficient_for_Maxwellian_electrons_m³_per_s": {"kT = 2 eV": 8.1e-17, "kT = 3 eV": 9.1e-16, "kT = 5 eV": 8.1e-15, "kT = 10 eV": 5.7e-14}, "agreement": "Its first level, at 10.90 eV, is 3% above ωB97M-V's vertical ionisation energy. Its peak is 19% above that on Hartree–Fock's levels, and its rate at kT = 3 eV is 24% above theirs."}, "in_ωB97M-V": {"dipole_moment_D": 1.46, "mean_polarisability_Å³": 8.35}, "atoms_in_ωB97X-D3(BJ)_Å": "P 0.000 0.000 0.000; F -0.021 -1.660 -2.157; C 0.073 -0.358 -1.854; F -0.886 0.291 -2.532; F 1.259 0.082 -2.313; F -1.965 -0.717 1.603; C -1.549 -1.022 0.359; F -2.564 -0.779 -0.480; F -1.300 -2.341 0.331", "run_times": ["ωB97X-D3(BJ) relaxations of a neutral species, with its vibrations, and its single points in four functionals and with spin–orbit coupling, and its ions at that structure, its Hartree–Fock orbitals and its dipole in small fields, in PySCF (9 atoms): 974 s on 8 vCPUs (AMD EPYC).", "ωB97X-D3(BJ) single points of a neutral and its cation, with the neutral's Hartree–Fock orbitals and G0W0 levels, in PySCF (9 atoms): 168 s on 8 vCPUs (AMD EPYC)."]}